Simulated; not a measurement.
{"formula": "MgZrN2", "space_group": "I4_1/amd", "property": "point defect", "of": {"defect": "Al on Mg's site"}, "method": {"name": "HSE06 supercell at one k-point, with the atoms held where r²SCAN left them after a search in PBEsol, and corrected for its size", "program": "VASP 6.6.1, with our DFT code for the band gap and the permittivities, and pydefect 0.10.1 for the correction", "known_error": "Twenty donors' levels were 0.13 eV from measured ones on average, but the eight deeper than 0.1 eV were 0.3 off and the worst 1.2."}, "notes": ["Charges from +1 to −1 were calculated, in a supercell of 80 atoms whose images lie 10.0 Å apart. There, at one mean-value k-point, away from Γ, VASP relaxed ten defect structures with PBEsol, and then, with r²SCAN, the best at each charge that the defect held. A relaxation stops, often at its first step in the second functional, once it is predicted to gain under 4 meV more in the first or 8 meV in the second, and that gain is counted. One that runs out of steps may have up to 50 meV left. The size correction (after Kumagai and Oba) uses a static permittivity of 42 to 56 by axis.", "Only the nearest neighbours are listed, so longer bonds may be left out.", "A shallow level's depth isn't the hybrid's own, since the model takes its mass and permittivity from the study in r²SCAN."], "caution": "Some of these results are doubtful; see the notes after them.", "values": {"host_band_gap_eV": 1.6, "stable_charges": [1, 0], "transition_levels": [{"charges": "+1/0", "above_valence_band_eV": 1.6, "below_conduction_band_eV": 0.0, "kind": "shallow donor"}]}, "structure": {"origin_choice": 2, "cell": {"a": 4.457, "c": 9.209}, "sites": [["Mg", "4a", 0, 0.75, 0.125], ["Zr", "4b", 0, 0.25, 0.375], ["N", "8e", 0, 0.25, 0.1347]], "relaxed_in": "r²SCAN", "starting_structure": "a calculated one from the Materials Project"}, "ground_state": {"method": "r²SCAN", "program": "our DFT code", "energy_above_hull_meV_per_atom": 0, "magnetic_order": "none"}, "notes_on_the_results": {"notes": ["VASP then ran HSE06 on two of the defect's structures and on the perfect cell, with the atoms held. Those are the states that were stable in r²SCAN or might become so, and the hybrid hasn't tested any other charge. The valence-band top is the perfect cell's highest level, moved by r²SCAN's step from its k-point to the true top, and the gap of 1.6 eV is HSE06's by our DFT code.", "As the Fermi level rises through the gap, the defect's charge goes from +1 to 0. (+1/0) is shallow: no deeper state of its electron was found, and a hydrogen-like model with a calculated band mass of 0.29 free-electron masses binds it by under 0.01 eV. No negative state was found to be stable in the gap.", "Counting from the valence-band top, the study from r²SCAN's energies, in the same gap, has (+1/0) shallow, under 0.01 eV from the conduction-band bottom by a hydrogen-like model.", "At a charge of +1, it has 6 N at 2.09 to 2.34 Å, where Mg had 6 N at 2.23 to 2.39 Å.", "In HSE06 some of the charge is in a band at a charge of 0, so that state is left out.", "At a charge of −1 the extra electrons spread widely from each of the search's usual starting structures that settled in PBEsol, whose conduction band lies too low. So four distorted starting structures were relaxed again at a k-point where that band lies 0.55 eV higher. None gave a settled structure with those electrons localised in the gap. A DX centre isn't ruled out.", "These further numbers aren't settled. A state at a charge of 0 isn't counted, since some of the charge is in a band. If it is counted, then by HSE06's own states, at +1 and 0, (+1/0) lies 0.61 eV inside the conduction band. The energy of so spread an electron depends on the cell. At its one k-point, the perfect crystal's lowest empty level lies 0.80 eV above the conduction-band bottom, and the electron gains up to 0.14 eV by exchange with itself.", "The remaining notes are on the crystal's structure and ground state.", "At its size, the gap in r²SCAN is typically 20 to 40% too narrow, by our tests, and can be under half the real one."]}, "run_times": {"this_property": ["Our DFT code, r²SCAN single point (8 atoms, 5×5×5 k-mesh): 2 s on 4 vCPUs (AMD EPYC 9R45).", "Our DFT code, HSE06 single point (8 atoms, 147 k-points): 9.7 min on 16 vCPUs (Intel Xeon).", "Our DFT code, r²SCAN single point with band energies (8 atoms, 245 k-points, bands at 4 k-points): 4 s on 4 vCPUs (Intel Xeon 6975P-C).", "Our DFT code, r²SCAN DFPT Γ-point phonons, permittivity and Born charges with their ground state (8 atoms, 245 k-points, 980-point k-mesh for the density and further k-points of its own for the field's response): 32 s on 16 vCPUs (Intel Xeon).", "pydefect, finite-size charge corrections, 10 runs: 2 s each on 4 vCPUs, summing to 20 s.", "Its runs, timed or not, include those on the perfect crystal, and the semilocal search for the defect's structures."]}}